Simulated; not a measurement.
{"formula": "La6SbP2Te3", "space_group": "C2/m", "property": "surface energy and work function", "of": {"face": "(1 0 0)", "terminations": ["La, with SbTe at 0.23 Å beneath it as cut", "Te, with LaP at 0.11 Å beneath it as cut"]}, "method": {"name": "r²SCAN+rVV10 on a slab", "program": "dft", "known_error": "In our r²SCAN tests, work functions were 0.2 eV too low on average and up to 0.7 (37 faces of 16 crystals), and five elements' mean surface energies within 21% of measurement; compounds' are untested."}, "notes": ["The surface stress is rough: in our test on one face of a metal, it went from 0.8 to 1.9 N/m with the mesh and the thickness.", "The cut breaks 5.0 La–Te (3.32 to 3.33 Å), 2.5 La–P (2.98 Å) and 2.5 La–Sb (3.21 Å) bonds per nm², for the two new faces together.", "The slab's two sides differ, so its energy and stress are their means, and any pair of numbers is in the order of the terminations.", "The slab is bare and stoichiometric. A learned potential (PET-OMat) chose its cut and starting positions, from which r²SCAN+rVV10 relaxed it, with its middle held. A reconstruction may have been missed, and no other thickness was tried.", "The values leave out spin–orbit coupling."], "values": {"mean_surface_energy_J_per_m2": 0.66, "work_function_eV": [3.19, 2.97], "mean_tensile_surface_stress_averaged_over_directions_N_per_m": 0.9, "outer_atoms_move_out_from_slab_middle_A": [{"La": -0.26}, {"Te": 0.13}]}, "structure": {"cell": {"a": 19.641, "b": 4.435, "c": 9.053, "beta": 104.54}, "sites": [["La", "4i", 0.1684, 0, 0.1115], ["La", "4i", 0.1749, 0, 0.566], ["La", "4i", 0.488, 0, 0.7468], ["Sb", "2a", 0, 0, 0], ["P", "4i", 0.3313, 0, 0.6641], ["Te", "2c", 0, 0, 0.5], ["Te", "4i", 0.3374, 0, 0.1667]], "relaxed_in": "r²SCAN+rVV10", "starting_structure": "a calculated one from the Alexandria database", "slab": {"atoms": 24, "thickness_A": 19.0, "surface_cell": {"a": 4.44, "b": 9.05, "gamma": 90.0}}}, "ground_state": {"method": "r²SCAN+rVV10", "program": "dft", "energy_above_hull_meV_per_atom": 13, "magnetic_order": "none"}, "run_times": {"this_property": ["The learned potential PET-OMat, first guess at the structure, which DFT may not use (12 atoms): 7 s on 4 vCPUs (Intel Xeon).", "The learned potential PET-OMat, screening and relaxations of candidate slabs, 3 runs (at most 112 atoms): from 45 s (1 face) to 3.7 min (16 faces) on 16 vCPUs (AMD EPYC), summing to 5.8 min.", "r²SCAN+rVV10 relaxation in a fixed cell, 4 runs (cell with vacuum): from 70 s (24 atoms, 36 k-points, 4 steps) to 3.1 min (48 atoms, 20 k-points, 4 steps) on 16 vCPUs, summing to 7.6 min.", "r²SCAN+rVV10 single point, 8 runs: from 75 s (12 atoms, 546 k-points) to 3.0 min (48 atoms, 42 k-points, cell with vacuum) on 16 vCPUs (Intel Xeon), summing to 15 min.", "Together these used 7.6 vCPU-hours.", "These runs were for 4 cuts of its faces together."]}}